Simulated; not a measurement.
{"formula": "Bi2FeGaO6", "space_group": "P2_1/c", "property": "effective masses", "method": {"name": "r²SCAN+U without spin–orbit coupling or phonons, as the bare bands' conductivity masses, averaged over each edge's carriers at 300 K", "program": "The DFT code and BoltzTraP2 26.3.1"}, "notes": ["A carrier's mass is the harmonic mean over directions.", "The distance to the next band is the least at one k-point, among the states within 0.1 eV of the edge.", "The masses are averaged over magnetic domains.", "Spin–orbit coupling on its heavy atoms can change the masses markedly.", "The moments are held in their order, which a real crystal may have lost at 300 K. Another order, even of nearly the same energy, can halve or double a heavy mass.", "These masses can depend strongly on the U, and with the same U two codes differed by a quarter in one of our tests. Real carriers in such a crystal may hop as small polarons, which are left out.", "The remaining notes are on the crystal's structure and ground state.", "In our tests on oxides, the gap in r²SCAN with a U missed measured ones by 0.5 eV on average, and was about as often too wide as too narrow.", "With spin–orbit coupling a gap in r²SCAN+U is usually too narrow, so it needn't be nearer the real one than the gap without.", "r²SCAN+U can choose the wrong magnetic order, or give one to a crystal that really has none."], "caution": "Some of these results are doubtful; see the notes after them.", "values": {"electron_mass_mₑ": 12, "electron_masses_by_direction_mₑ": {"at 17° from the normal to the ab plane": 8.8, "along b": 13, "at 17° from a": 16}, "electron_density_of_states_mass_mₑ": 7.1, "effective_density_of_conduction_states_at_300_K_per_cm3": 4.8e+20, "distance_to_the_next_conduction_band_of_its_spin_eV": 0.0, "hole_mass_mₑ": 2.0, "hole_masses_by_direction_mₑ": {"normal to the ab plane": 1.2, "along b": 2.2, "along a": 4.5}, "hole_density_of_states_mass_mₑ": 4.4, "effective_density_of_valence_states_at_300_K_per_cm3": 2.3e+20, "distance_to_the_next_valence_band_of_its_spin_eV": 0.0}, "structure": {"cell": {"a": 5.424, "b": 5.626, "c": 9.482, "beta": 124.83}, "sites": [["Bi", "4e", 0.2418, 0.0481, 0.7495], ["Fe", "2a", 0, 0, 0], ["Ga", "2d", 0.5, 0, 0.5], ["O", "4e", 0.1551, 0.1979, 0.4562], ["O", "4e", 0.2612, 0.7032, 0.4554], ["O", "4e", 0.3451, 0.0259, 0.2526]], "relaxed_in": "r²SCAN+U (U = 2.5 eV on Fe)", "starting_structure": "a calculated one from the Alexandria database"}, "ground_state": {"method": "r²SCAN+U", "program": "dft", "energy_above_hull_meV_per_atom": 57, "magnetic_order": "antiferromagnetic"}, "notes_on_the_results": {"notes": ["The magnetic cell is twice as large as the crystal's primitive cell. That folds the bands, so the next band can be the same one, brought from another wavevector.", "The remaining notes are on the crystal's structure and ground state.", "Another structure of this formula, one from the Materials Project in space group P1, lies 35 meV per atom below the crystal.", "The ground state's band edges weren't searched for again with spin–orbit coupling, so its gap with that may be too wide."], "on_the_method": {"known_error": "We have no test on magnets or on bands as narrow as its electrons', whose masses depend strongly on the functional and the U, and whose real carriers often hop as small polarons."}}, "run_times": {"this_property": ["r²SCAN+U single point with band energies, 7 runs (40 atoms, 96 k-points, spin-polarised): from 45 s (bands at 1 k-point) to 3.9 min (bands at 320 k-points) on 16 vCPUs (AMD EPYC), summing to 17 min.", "BoltzTraP2, band interpolation and Boltzmann transport (40 atoms, 22 bands, 704 irreducible k-points): 37 s on 4 vCPUs (Intel Xeon).", "Together these used 4.7 vCPU-hours."]}}